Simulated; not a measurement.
{"formula": "FrH2AsO4", "space_group": "Fdd2", "property": "refractive index and optical absorption", "method": {"name": "r²SCAN by independent particles, moved to HSE06's gap, without excitons, local fields, phonons or spin–orbit coupling", "program": "dft", "known_error": "In our tests on 54 crystals with direct gaps over 1.2 eV, it missed the refractive index measured below the gap by 3% on average, while Abbe numbers were about a quarter too high, and absorption near the edge was often only half the measured."}, "notes": ["The remaining notes are on the crystal's structure and ground state.", "Nearly all the compounds of Fr from which the hull is built are copies of like elements' compounds, so a missing competing phase is likelier than usual.", "The gap in r²SCAN is typically 20 to 30% too narrow, by our tests."], "structure": {"cell": {"a": 11.194, "b": 11.837, "c": 8.066}, "sites": [["Fr", "8a", 0, 0, 0], ["H", "16b", 0.073, 0.2067, 0.6346], ["As", "8a", 0, 0, 0.5195], ["O", "16b", 0.0247, 0.3831, 0.1279], ["O", "16b", 0.1196, 0.0242, 0.3871]], "relaxed_in": "r²SCAN", "starting_structure": "a guess, made by putting other elements into another crystal's structure, with its cell estimated from like compounds, by learned potentials and a fit to DFT's volumes"}, "values": {"refractive_index_at_long_wavelengths": 1.59, "electronic_permittivity": 2.54, "refractive_index_at_589_nm": 1.61, "refractive_index_at_589_nm_by_polarisation": {"along a": 1.6, "along b": 1.64, "along c": 1.59}, "birefringence_at_long_wavelengths": 0.046, "birefringence_at_589_nm": 0.047, "abbe_number": 59, "onset_of_direct_absorption_at_1_per_μm_eV": 6.17, "onset_above_band_gap_eV": 0.38, "onset_of_direct_absorption_at_10_per_μm_eV": 7.08, "direct_absorption_at_589_nm_per_μm": 0, "efficiency_of_an_ideal_solar_cell_0.5_μm_thick_by_direct_absorption_percent": 0.0}, "ground_state": {"method": "r²SCAN", "program": "dft", "energy_above_hull_meV_per_atom": 0, "magnetic_order": "none"}, "notes_on_the_results": {"notes": ["Every transition is moved up by 1.15 eV, which makes the least direct gap 5.79 eV, as in HSE06. That is also its band gap.", "The transition across r²SCAN's least direct gap, at Γ, is weak: its Kane energy 2|p|²/m is 0.02 eV, as a mean over polarisations (0.05 along a, 0.00 along b and 0.00 along c). The first transition at that point whose mean Kane energy is 1 eV or more lies 0.32 eV higher.", "Direct absorption that is under 1 per μm, but can still matter in a thick piece, begins at the least direct gap of 5.79 eV.", "Some polarisation reaches 1 per μm at 6.10 eV, and at 6.28 eV all of them do, a spread of 0.18 eV. By axis, it is first reached at 6.10 eV along a, 6.28 eV along b and 6.24 eV along c.", "Up to 13 eV, the mean ε₂, smoothed by 0.1 eV, has a peak of 1.5 at 8.4 eV.", "The onsets share the error of HSE06's gap. In our tests on crystals other than halides to which it gave 4 to 6 eV, HSE06 missed 14 measured band gaps by 0.4 eV on average, nearly always too narrow, and 28 edges of absorption by as much, either way."]}, "run_times": {"this_property": ["HSE06 single point with band energies (16 atoms, 3×3×3 k-mesh, bands at 4 k-points): 30 s on 16 vCPUs (Intel Xeon).", "r²SCAN single point with independent-particle optics, 2 runs (16 atoms, 4×4×4 k-mesh): 42 s (1 k-point for the optics, 34 empty bands) and 6.3 min (55 empty bands, k·p interpolation between the k-points) on 4 vCPUs (Intel Xeon).", "Together these used 36 vCPU-minutes."]}}